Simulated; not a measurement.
{"material": "amorphous Ta₆₂Nb₂₃B₈Pd₇", "nominal_atomic_percent": {"B": 8.0, "Nb": 23.0, "Pd": 7.0, "Ta": 62.0}, "how_its_cells_were_made": "The learned potential PET-MAD-S 1.6 cooled 6 melts of about 100 atoms (starting temperature 4500 K) at 120 K/ps, with its pressure corrected to DFT's, to 45% of their starting temperature, and then to 300 K in a few ps. VASP, in r²SCAN at one k-point, without spin, then relaxed each glass's atoms and volume at 0 K. So fast a quench leaves more disorder than a real glass has, and the composition may really crystallise or unmix.", "cell": "Number 6 of 6. One cell's values scatter about the glass's.", "atoms_in_the_cell": {"B": 8, "Nb": 23, "Pd": 7, "Ta": 63}, "structure": {"method": "A learned potential's quench, relaxed in r²SCAN by VASP.", "cubic_cell_side_angstrom": 12.068, "positions_angstrom": {"B": [[1.22, 2.28, 11.96], [6.45, 3.0, 7.83], [3.37, 7.42, 8.05], [6.33, 9.04, 8.01], [5.62, 5.48, 9.6], [0.23, 5.29, 5.62], [6.35, 1.02, 1.97], [10.43, 10.46, 9.3]], "Nb": [[8.46, 10.24, 8.21], [5.68, 11.22, 7.31], [4.63, 4.38, 7.52], [8.66, 1.2, 1.61], [8.93, 1.81, 4.29], [1.55, 8.56, 8.78], [3.25, 5.91, 9.72], [9.68, 8.72, 5.63], [6.31, 8.9, 2.8], [8.19, 7.56, 7.52], [2.58, 6.08, 6.45], [10.91, 8.32, 8.47], [1.85, 10.21, 1.98], [2.14, 3.57, 8.49], [9.14, 10.97, 3.78], [2.94, 11.16, 8.17], [5.5, 6.86, 7.47], [7.64, 4.78, 8.66], [2.31, 5.67, 0.72], [10.57, 4.27, 9.68], [6.35, 3.31, 0.86], [8.78, 2.84, 6.87], [9.13, 4.07, 1.65]], "Pd": [[7.4, 7.96, 0.33], [8.96, 4.56, 4.29], [10.46, 10.48, 1.25], [4.28, 3.87, 4.87], [2.82, 0.79, 0.77], [11.25, 0.62, 2.72], [1.11, 4.16, 10.9]], "Ta": [[4.36, 9.02, 9.35], [12.02, 9.5, 11.33], [10.15, 0.75, 8.22], [10.13, 5.71, 6.58], [6.66, 7.54, 9.87], [0.35, 0.13, 0.24], [7.26, 1.05, 8.78], [5.1, 9.22, 0.02], [1.18, 1.06, 7.33], [7.6, 10.79, 1.17], [1.69, 0.65, 3.65], [11.78, 5.01, 1.36], [6.89, 4.65, 5.97], [2.54, 8.04, 11.62], [3.76, 7.64, 2.1], [0.4, 11.37, 9.4], [2.41, 1.29, 10.14], [8.67, 2.57, 10.81], [0.43, 5.75, 8.21], [6.85, 10.38, 10.26], [6.15, 1.84, 5.87], [5.55, 3.22, 10.15], [4.71, 11.37, 1.58], [11.67, 9.84, 3.87], [6.76, 9.31, 5.62], [11.5, 3.56, 3.98], [4.9, 6.81, 4.59], [6.74, 3.07, 3.42], [1.68, 5.53, 3.64], [1.66, 3.04, 2.13], [9.61, 11.98, 10.94], [4.99, 6.03, 11.96], [9.9, 6.79, 0.66], [4.21, 10.1, 4.03], [2.56, 10.64, 11.12], [3.58, 3.23, 0.02], [9.17, 8.55, 2.65], [6.91, 5.99, 2.16], [11.55, 3.29, 7.03], [4.31, 4.69, 2.42], [11.82, 1.98, 9.98], [7.7, 5.24, 11.41], [4.76, 12.0, 10.12], [0.31, 7.78, 6.07], [9.53, 6.64, 9.86], [6.61, 0.89, 11.74], [4.29, 1.73, 7.95], [10.97, 6.54, 3.75], [8.4, 11.97, 6.2], [11.24, 0.87, 5.4], [1.88, 3.07, 5.39], [6.52, 11.87, 3.93], [9.31, 9.18, 10.94], [3.77, 8.94, 6.46], [4.29, 1.73, 2.97], [1.61, 10.63, 5.56], [7.88, 6.92, 4.64], [2.08, 8.21, 4.1], [11.2, 10.55, 6.91], [0.19, 6.76, 10.93], [0.45, 7.79, 1.7], [3.72, 0.38, 5.55], [11.08, 2.4, 0.7]]}}, "density": {"method": "The volume that VASP's r²SCAN gave after the learned potential's quench.", "known_error": "Against 31 measured amorphous metals it was 3% high on average, and its root-mean-square error in a change was 9%.", "g_per_cm3": 13.6}, "resistivity": {"method": "Calculated by the Kubo–Greenwood formula, in r²SCAN without spin, by our plane-wave PAW DFT code, at 500 eV on a shifted 3×3×3 mesh. The formula's delta function is broadened to a half-width of 0.1 eV at 1/e of its height. The conductivity is averaged over the axes. The structure is VASP's relaxed one, with no thermal motion, so the temperature enters only by the Fermi function. Spin–orbit coupling, localisation beyond the cell, and a real sample's impurities, voids and surfaces are left out.", "known_error": "It narrowly missed our bar on 93 measured amorphous metals with under 40% of Mn, Fe and Co. It was about 10% low on average, and the root-mean-square error of the logarithm was 26% (32% among films), against 53% for one constant. By a split made afterwards, the 71 that are based on transition metals give 21% against 28%, with 83% of clearly different pairs in the right order, where our bar is 85%. All ten that measure over 300 µΩ cm came out at 0.4 to 0.7 of that. Only one of the 93 held nitrogen, and none was a boride or phosphide of an early transition metal.", "at_300_k_microohm_cm": 149.0, "at_other_broadenings_microohm_cm": {"0.05 eV": 153.0, "0.2 eV": 144.0, "0.4 eV": 137.0}, "notes_on_the_results": {"cautions": ["Among the checked alloys that were calculated at 100 to 200 µΩ cm, one constant did as well as this method (22%), so a small difference from another such alloy may not be real."]}}, "density_of_states": {"method": "Our sums over the same levels, in r²SCAN without spin, by our plane-wave PAW DFT code, each broadened by exp(−x²/s²) with s = 0.15 eV, and counting both spins.", "known_error": "It wasn't checked against measurements. A measured Sommerfeld coefficient is larger than the bare one, by the electrons' coupling to vibrations and spins.", "at_the_fermi_level_per_ev_and_atom": 0.79}, "run_times": ["r²SCAN ground state and Kubo–Greenwood sums in our DFT code (101 atoms): 386 s on 16 vCPUs (AMD EPYC)."]}